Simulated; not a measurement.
{"formula": "PbSb2Te4", "space_group": "R-3m", "property": "effective masses", "method": {"name": "r²SCAN+rVV10 without spin–orbit coupling or phonons, as the bare bands' conductivity masses, averaged over each edge's carriers at 300 K", "program": "The DFT code and BoltzTraP2 26.3.1", "known_error": "In our tests on two lead chalcogenides, of whose gaps spin–orbit coupling takes much, masses without it were about four times the measured ones or more."}, "notes": ["A carrier's mass is the harmonic mean over directions.", "The distance to the next band is the least at one k-point, among the states within 0.1 eV of the edge.", "Coordinates of k are in the reciprocal axes of the conventional cell.", "The remaining notes are on the crystal's structure and ground state.", "Without spin–orbit coupling, the gap in r²SCAN+rVV10 of a compound of Pb, Bi or Po can be far wider than the real one, as it is in PbTe and Bi₂Te₃.", "With spin–orbit coupling a gap in r²SCAN+rVV10 is usually too narrow, so it needn't be nearer the real one than the gap without."], "caution": "Some of these results are doubtful; see the notes after them.", "values": {"electron_mass_mₑ": 0.2, "electron_masses_by_direction_mₑ": {"in the ab plane": 0.15, "along c": 0.54}, "electron_density_of_states_mass_mₑ": 0.24, "effective_density_of_conduction_states_at_300_K_per_cm3": 2.9e+18, "conduction_bottom_at": "zone-boundary point k = (0, 0, 1.5)", "distance_to_the_next_conduction_band_eV": 0.18, "hole_mass_mₑ": 0.18, "hole_masses_by_direction_mₑ": {"in the ab plane": 0.14, "along c": 0.51}, "hole_density_of_states_mass_mₑ": 0.18, "effective_density_of_valence_states_at_300_K_per_cm3": 2e+18, "valence_top_at": "zone-boundary point k = (0, 0, 1.5)", "distance_to_the_next_valence_band_eV": 0.69}, "structure": {"cell": {"a": 4.363, "c": 42.3}, "sites": [["Pb", "3a", 0, 0, 0], ["Sb", "6c", 0, 0, 0.4265], ["Te", "6c", 0, 0, 0.132], ["Te", "6c", 0, 0, 0.2862]], "relaxed_in": "r²SCAN+rVV10", "starting_structure": "a calculated one from the Materials Project"}, "ground_state": {"method": "r²SCAN+rVV10", "program": "dft", "energy_above_hull_meV_per_atom": 7, "magnetic_order": "none"}, "notes_on_the_results": {"notes": ["Spin–orbit coupling, which is left out, takes much of HSE06's gap, so the real masses may be far from these, and even several times lighter.", "Spin–orbit coupling may invert these bands, which would make these masses false."]}, "run_times": {"this_property": ["r²SCAN+rVV10 single point with band energies (7 atoms, 98 k-points, bands at 30 k-points): 10 s on 4 vCPUs (AMD EPYC).", "r²SCAN+rVV10 single point with band energies, 5 runs (7 atoms, 98 k-points): from 9 s (bands at 320 k-points) to 17 s (bands at 255 k-points) on 16 vCPUs (AMD EPYC), summing to 62 s.", "BoltzTraP2, band interpolation and Boltzmann transport (7 atoms, 4 bands, 715 irreducible k-points): 15 s on 4 vCPUs (Intel Xeon).", "Together these used 18 vCPU-minutes."]}}